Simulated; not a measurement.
{"fragment": "Co(CH2CHCH2)", "formula": "CoC3H5", "face": "CoSi(100)", "about": "Part of a network of reactions for the thermal atomic layer deposition of CoSi on itself. The slab was cut from the crystal at rev-vdW-DF2's lattice (a = 4.419 Å), and is 7.5 Å thick, with its lowest 50% of atoms held and Co and Si outermost. In rev-vdW-DF2 it had the lowest surface energy, by only 1 to 3%, of 29 endings of 6 low-index faces that aren't polar, each in its smallest cell, at chemical potentials midway between those of the film's equilibria with its two neighbouring solids. In rev-vdW-DF2's tests of this slab with Cl, CO and an adatom, a finer k-mesh than the energies' moved an energy of adsorption by up to 0.008 eV (0.5%), a wider cell (where the site was the same) by 0.005 eV (0.3%), and more held layers by 0.01 eV (0.7%), where the percentages are of those energies' mean size. The clean slab has no moment in rev-vdW-DF2, but r²SCAN+rVV10 has a magnetic state that is 20 meV an atom lower, which isn't used.", "method": "Plane-wave PAW DFT. rev-vdW-DF2 made the structures and vibrations, from starts that learned potentials proposed, and r²SCAN+rVV10, optB88-vdW and RPBE are single points on those structures. optB88-vdW is close kin to rev-vdW-DF2, so their agreement shows little, and RPBE has no dispersion, so it binds large fragments too weakly. A star marks what is adsorbed. Each fragment is alone in its cell on a clean face, where a film that grows is crowded and rough. Energies are electronic, with no zero-point energy unless they say so. The slab is Co48Si48, with its lowest 48 atoms held, in a cell of 1.17 nm² by 25 Å, with a dipole correction. Its k-mesh is 2×2 shifted for structures and 3×3 for energies, which are extrapolated from a Gaussian smearing of 0.2 eV. Each energy had a search for lower electronic states. rev-vdW-DF2's also tested for a magnet, and the other methods have spin only where it found one. Free molecules and solids were relaxed in rev-vdW-DF2 too, in cells and meshes of their own, and each method has one cutoff for them and the slab. Atoms count as bonded within 1.22 times the sum of their covalent radii plus 0.1 Å, and hollows of different stacking aren't told apart. Wavenumbers are with the slab held still, so by the reduced mass the stretch of a bond to one of its atoms is too low, by up to about half where that atom is much the lighter.", "search": "The learned potential PET-MAD relaxed 112 starts, which were made by docking it at random sites. It then tried 64 changes to the lowest. Another learned potential relaxed 144 more starts. DFT relaxed 4 of the proposed structures.", "known_errors": ["Against 9 binding energies of H, O and small molecules on Ru, Rh and Ir, derived from measurements, the mean absolute error was 0.33 eV (29% of the mean size) in rev-vdW-DF2, 0.49 (43%) in r²SCAN+rVV10, 0.33 (29%) in optB88-vdW and 0.29 (25%) in RPBE. In rev-vdW-DF2, all of them were too strong. RPBE's error is mostly that of NH₃ and two alkanes, which it binds too weakly or not at all. In rev-vdW-DF2, 7 differences between them of over 0.2 eV (0.61 on average) were 25% off, and 100% had the right sign. So rev-vdW-DF2 missed our pass mark (0.2 eV and 25%, with differences under 50% off and 85% right in sign). Trends between faces are barely tested. No measured case had a halogen, a precursor or a large ligand, or was on Mo or a compound.", "In all 26 whole reactions that were checked against tabulated enthalpies (of metal halides, carbonyls and RuO₄), all four methods put the way from the gaseous precursor to the film too far uphill, by a mean 1.6 to 1.9 eV a molecule (47% to 57% of the mean size). Their spread doesn't show this error, and how it's shared among the steps is unknown.", "A random 75 early fragments were searched again, about three times as hard and from another seed. In rev-vdW-DF2 that found a state over 0.1 eV lower (3% of a mean formation energy) in 6 of them, by at most 0.8 eV. The larger ones among them had had about 50 to 65 starts on PET-MAD, where later ones have 112."], "first_starts_that_became_something_else_on_PET-MAD": {"CoH(CH2CCH2)*": 1}, "formation_energy_eV": {"reaction": "Co(solid) + 3 CH4(g) → Co(CH2CHCH2)* + 3.5 H2(g)", "rev-vdW-DF2": 2.37, "r²SCAN+rVV10": 2.79, "optB88-vdW": 2.37, "RPBE": 3.34, "range": "0.97 eV, 36% of their mean size (0.42 eV without RPBE)", "signs": "agree"}, "in_rev-vdW-DF2": {"bonded": "Co to 3 Co and 2 Si; C to 1 Co", "bonds_to_the_slab_Å": {"Co1–Si(s)": [2.16, 2.23], "Co1–Co(s)": [2.52, 2.61, 2.67], "C2–Co(s)": [2.29]}, "own_bonds_Å": {"Co1–C2": 2.07, "C2–H3": 1.11, "C2–H4": 1.1, "Co1–C5": 2.01, "C2–C5": 1.43, "C5–H6": 1.09, "Co1–C7": 2.03, "C5–C7": 1.41, "C7–H8": 1.1, "C7–H9": 1.09}, "bader_charge_e": -0.34, "bader_charges_e": {"Co1": -0.03, "C2": -0.26, "H3": 0.03, "H4": 0.03, "C5": -0.08, "H6": 0.04, "C7": -0.15, "H8": 0.03, "H9": 0.04}, "work_function_eV": {"clean": 4.79, "with_it": 4.45}, "d_band_centre_of_the_bonded_atoms_when_clean_eV": -1.15, "largest_move_of_a_slab_atom_Å": 0.18, "wavenumbers_cm-1": "77 102 141 160 185 223 341 393 437 480 621 684 853 881 917 926 985 1183 1198 1334 1409 1461 2824 2997 3010 3035 3102", "poses_and_their_eV_above_it_on_the_structures_mesh": [["Co to 3 Co and 2 Si; C to 1 Co", 0.0], ["Co to 3 Co and 2 Si; C to 1 Co", 0.08], ["Co to 3 Co and 2 Si; C to 1 Co", 0.24], ["Co to 3 Co and 2 Si; C to 1 Co; H to 1 Co (×2); C to 1 Co and 1 Si", 0.6]], "structure_Å": "Co1 0.00 0.00 1.12; C2 -0.67 -1.59 2.26; H3 -0.82 -2.68 2.09; H4 -1.54 -1.12 2.73; C5 0.64 -1.14 2.64; H6 1.50 -1.80 2.44; C7 0.86 0.22 2.94; H8 0.07 0.81 3.43; H9 1.87 0.59 3.10; Co(s) -1.50 0.26 -0.90; Si(s) 0.71 -0.73 -0.79; Si(s) 0.13 1.98 0.11; Co(s) -0.85 -2.23 0.07; Co(s) 2.27 0.85 -0.01"}, "run_times": ["a search for a fragment's poses with the learned potential PET-MAD (105 atoms): 1,038 s on 16 vCPUs (AMD EPYC).", "relaxations with a learned potential, and not DFT (105 atoms): 31 s on one shared H100.", "rev-vdW-DF2 relaxation of a slab, 5 runs (96 to 105 atoms): 26 to 362 s each on 16 vCPUs (AMD EPYC).", "rev-vdW-DF2 single point on a slab, with a search for lower electronic states, 3 runs (96 to 105 atoms): 18 to 636 s each on 16 vCPUs (AMD EPYC).", "r²SCAN+rVV10 single point on a slab, with a search for lower electronic states, 2 runs (96 to 105 atoms): 173 to 281 s each on 16 vCPUs (AMD EPYC).", "optB88-vdW single point on a slab, with a search for lower electronic states, 2 runs (96 to 105 atoms): 42 to 72 s each on 16 vCPUs (AMD EPYC).", "RPBE single point on a slab, with a search for lower electronic states, 2 runs (96 to 105 atoms): 36 to 86 s each on 16 vCPUs (AMD EPYC).", "rev-vdW-DF2 force constants of an adsorbate by finite differences in the DFT code, 2 runs (105 atoms): 565 to 699 s each on 16 vCPUs (AMD EPYC)."]}